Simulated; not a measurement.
{"property": "adsorption energy", "adsorbate": "EtOH", "adsorbate_name": "ethanol", "adsorbate_formula": "C2H6O", "surface": "bare rutile GeO₂(110)", "series": ["Adsorption of water and the alcohols, ROH, on bare rutile GeO₂(110), changing the group R", "Adsorption of EtOH on the bare (110) faces of rutile oxides, changing the metal"], "definition": "The energy of the slab with one adsorbate, less those of the relaxed clean slab and the free adsorbate, so that a negative one means binding. It has no zero-point, thermal or spin–orbit term.", "method": "Plane-wave PAW DFT, with a dipole correction and Gaussian smearing of 0.01 eV, extrapolated to none. r²SCAN+rVV10 relaxed the slabs at a cutoff of 570 eV with the Γ point. rev-vdW-DF2, RPBE-D3, HSE06-D3 and ωB97M-V are self-consistent single points on those structures, at 510 eV (570 for ωB97M-V). D3 is the dftd3 library's, with zero damping for RPBE and Becke–Johnson damping for HSE06. The free adsorbate is in a box, at Γ, relaxed from a conformer that the learned potential OrbMol chose. The DFT code's cutoffs are the middle of a smooth edge, and its single points have its search for lower electronic states. The slab's runs have no spin, and that with the adsorbate was tested for a magnetic state.", "slab": "The slab was cut from the bulk crystal, with 4 trilayers, of which the lowest 2 are held. Its back is bare and relaxed. Its cell has 96 O and 48 Ge, and one adsorbate on one side, which is 0.93 per nm².", "search": "The learned potential PET-MAD with D3 proposed poses from 80 starts and 48 further moves. DFT took a few steps in 8 trials, and went on to relax 3. The search was for the whole molecule, and didn't look for its reactions, whose products may lie much lower. Starts were put in contact, so a barrier may lie between the gas and a structure here.", "known_errors": "Against 25 measured energies of small molecules on bare MgO, TiO₂ and ZnO, r²SCAN+rVV10 passed our check. It missed them by 0.12 eV on average (20% of their mean), always binding too strongly, and changes between like cases by 0.08 eV (23%). The other methods' errors in the energies were 9% in rev-vdW-DF2, 17% in RPBE-D3, 24% in HSE06-D3 and 19% in ωB97M-V. In 76 adsorptions of molecules on silicon and, less often, its oxide and nitride, mostly weak ones, the mean differences from our values corrected to CCSD(T) were 8% (0.05 eV) for r²SCAN+rVV10, 10% for rev-vdW-DF2, 12% for ωB97M-V, 15% for RPBE-D3 and 17% for HSE06-D3. In 70 random cases, two searches that were at least as thorough as this one differed by over 0.05 eV in five (by up to 1.2 eV, or about 50%), and in a sixth only one of them found a minimum with the molecule whole. So a lower structure is missed in a few per cent or more. In 25 cases, 1.3 to 2 times the area moved the energy by 0.02 eV on average (1%), and 0.19 at most. In 27 cases on nine crystalline faces, a slab half as thick again moved it by 0.01 eV on average (1%) and 0.08 at most, but on rutile TiO₂(110) the thickness moved it by up to 0.3 eV (12%).", "notes": ["Binding on this face changes with the number of layers. On the bare slab, split water is bound about 0.1 eV (7%) more weakly than with five or six."], "adsorption_energy_eV": {"r²SCAN+rVV10": -1.86, "rev-vdW-DF2": -1.6, "RPBE-D3": -1.39, "HSE06-D3": -1.77, "ωB97M-V": -1.89}, "agreement": "The 5 functionals agree on the sign. They span 0.50 eV, or 27% of r²SCAN+rVV10's value.", "log10_of_the_desorption_rate_per_s": {"about": "Only an estimate, which takes the binding energy for the barrier. Its prefactor of 1e16 per second is assumed, and could be off by two or three powers of ten. Each 0.1 eV of error in the energy is about another, and r²SCAN+rVV10 mostly binds too strongly, so the true rate is probably higher, and may lie outside the range. A reaction may come first.", "150 °C": {"r²SCAN+rVV10": -6, "range_over_the_functionals": [-7, -1]}, "300 °C": {"r²SCAN+rVV10": 0, "range_over_the_functionals": [-1, 4]}}, "in_r²SCAN+rVV10": {"geometry": {"about": "A bond here is a distance within 0.4 Å of the sum of two covalent radii, or 0.3 Å with H.", "binding": "Its O is bonded to 1 Ge of the surface. It donates 1 hydrogen bond.", "bonds_to_the_surface": {"adsorbate O (which had bonds to 1 C and 1 H) to surface Ge (which had bonds to 5 O)": {"ang": [1.98], "bond_index_ICOBI": [0.43]}}, "hydrogen_bonds_ang": [{"adsorbate O–H···O": 1.7}], "height_of_its_lowest_O_over_the_outermost_O_ang": 0.64, "its_most_changed_bonds_free_and_adsorbed_ang": {"O–H": [[0.96, 1.01]], "C–O": [[1.426, 1.465]]}, "angles_free_and_adsorbed_deg": {"at its bonded O": [[108.3], [113.2]]}, "largest_move_in_the_slab_but_for_H_ang": {"O": 0.17}, "shortest_distance_to_its_periodic_images_ang": 7.32}, "parts_of_the_energy_eV": {"straining_the_slab": 0.51, "straining_the_adsorbate": 0.19, "joining_the_two_in_those_shapes": -2.56}, "rVV10's_term_within_the_whole_eV": -0.35, "bader_charges_e": {"net_on_the_adsorbate's_atoms": 0.11, "at_its_closest_bonds_before_and_after": {"adsorbate O (which had bonds to 1 C and 1 H)": [-1.11, -1.19], "surface Ge (which had bonds to 5 O)": [2.53, 2.58]}}, "dipole_of_the_free_adsorbate_debye": 1.54, "shift_of_the_vacuum_level_on_adsorption_eV": -1.04, "other_relaxed_structures": [{"binding": "Its O is bonded to 1 Ge of the surface. It donates 1 hydrogen bond.", "closest_bonds": ["adsorbate O (which had bonds to 1 C and 1 H) to surface Ge (which had bonds to 5 O), 1.98 Å"], "energy_from_the_same_zero_eV": -1.83}], "structure": {"about": "In Å, from the slab's nearest atom, with z along the outward normal.", "cell_ang": [[10.619, 0.0, 0.0], [3.333, 10.083, 0.0], [0.0, 0.0, 33.0]], "adsorbate": ["C -3.41 1.03 1.74", "C -2.44 2.20 1.72", "O -1.44 2.13 0.65", "H -2.90 0.07 1.59", "H -4.21 1.16 1.01", "H -3.90 1.00 2.71", "H -2.95 3.15 1.57", "H -1.86 2.24 2.64", "H -0.91 1.27 0.67"], "nearest_atoms_of_the_slab": ["O 0.00 0.00 0.00", "Ge -1.72 2.39 -1.29", "O -3.54 4.91 0.01", "O 0.16 2.32 -1.30", "O -2.25 0.57 -1.31", "O -2.24 -1.78 0.00", "Ge -4.07 0.72 -1.48", "O -3.59 2.48 -1.16", "O -1.22 4.20 -1.16", "O -5.91 0.82 -1.14", "Ge 1.25 0.75 -1.10", "O -5.88 3.25 0.02", "Ge -1.10 -0.95 -1.11", "O -4.56 -1.06 -1.17", "Ge -4.71 4.07 -1.07", "O 2.40 1.58 0.01", "Ge 0.60 4.10 -1.48", "O 0.12 -0.15 -2.43", "Ge -7.04 2.41 -1.06", "Ge -2.38 5.75 -1.06", "Ge -3.41 -2.64 -1.06", "O -1.75 2.43 -3.19"]}}, "orbital_levels_from_the_vacuum_eV": {"about": "A thin slab's edges differ from a thick crystal's, and may be those of either face. An empty level within 1.2 eV of the vacuum is left out.", "r²SCAN+rVV10": {"clean_slab_over_the_whole_zone": {"highest_filled": -8.26, "lowest_empty": -5.97}, "free_adsorbate": {"highest_filled": -6.51}, "with_the_adsorbate_on_the_mesh": {"highest_filled": -7.25, "lowest_empty": -4.9, "shares_of_those_on_the_adsorbate": [0.0, 0.01]}}, "HSE06": {"clean_slab_over_the_whole_zone": {"highest_filled": -9.12, "lowest_empty": -5.63}, "free_adsorbate": {"highest_filled": -7.46}, "with_the_adsorbate_on_the_mesh": {"highest_filled": -8.13, "lowest_empty": -4.56, "shares_of_those_on_the_adsorbate": [0.0, 0.01]}}}, "runs_below": "They are those on the slab with its adsorbate, and any that ran out of memory. The references' had like inputs, and are left out with their warnings. The first steps were stopped after six on purpose, which the DFT code can call a failure.", "run_times": ["search for poses with the learned potential PET-MAD-S 1.6.0 and D3 (153 atoms): 1,843 s on 16 vCPUs (Intel Xeon).", "r²SCAN+rVV10 first steps from several poses in the DFT code, 2 runs (153 atoms): 485 to 844 s each on 8 vCPUs (Intel Xeon).", "r²SCAN+rVV10 relaxation, 3 runs (153 atoms): 164 to 379 s each on 8 vCPUs (Intel Xeon).", "r²SCAN+rVV10 single point, 2 runs (153 atoms): 294 to 347 s each on 8 vCPUs (AMD EPYC, Intel Xeon).", "rev-vdW-DF2 and RPBE single points (153 atoms): 42 s on 8 vCPUs (AMD EPYC).", "HSE06 single point (153 atoms): 552 s on 8 vCPUs (AMD EPYC).", "run in the DFT code that needed more memory: 1,285 s on 8 vCPUs (Intel Xeon).", "ωB97M-V single point (153 atoms): 1,502 s on 16 vCPUs (Intel Xeon)."]}